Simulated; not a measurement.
{"formula": "CuCr2S4", "space_group": "Fd-3m", "property": "relaxed structure and formation energy", "method": {"name": "r²SCAN", "program": "dft", "known_error": "On magnetic metals in our tests, it missed measured formation enthalpies by 0.08 eV per atom and volumes by 2% on average. Its competing phases and elements may have used any of our builds. Put on one zero, their energies agreed within 0.13 meV per atom in nine of ten, but about one magnetic run in fifty ended in another state."}, "notes": ["A learned potential took the relaxation's first steps, and DFT finished it. No distortion of lower symmetry was looked for, except any that an order of spins or orbitals brings, so the crystal may be unstable against one.", "The hull is built from a list of measured and predicted phases of these elements, in the same method. Most of those were relaxed by a learned potential and then loosely by DFT, which in a few left the potential's cell as it was.", "In our tests the cohesive energies of 22 transition metals missed by 0.4 eV per atom on average, and a compound carries its elements' errors in proportion.", "The states at the Fermi level are averaged over about 0.1 eV.", "The formation energy is relative to fcc Cu, antiferromagnetic bcc Cr and orthorhombic S₈.", "Without a U, r²SCAN can turn an insulating sulfide or selenide with moments into a metal, as r²SCAN did GaV₄S₈ in our tests, though most such metals had no gap in HSE06 either.", "r²SCAN can give a metal moments that are too large, or that the real one lacks, and can choose the wrong order."], "structure": {"origin_choice": 2, "cell": {"a": 9.837}, "sites": [["Cu", "8a", 0.125, 0.125, 0.125], ["Cr", "16d", 0.5, 0.5, 0.5], ["S", "32e", 0.2573, 0.2573, 0.2573]], "relaxed_in": "r²SCAN", "before_relaxation": {"source": "a measured one from the Crystallography Open Database", "space_group": "Fd-3m", "origin_choice": 2, "cell": {"a": 9.81}, "sites": [["Cu", "8a", 0.125, 0.125, 0.125], ["Cr", "16d", 0.5, 0.5, 0.5], ["S", "32e", 0.258, 0.258, 0.258]]}}, "values": {"formation_energy_eV_per_atom": -0.89, "energy_above_hull_meV_per_atom": 0, "cohesive_energy_eV_per_atom": 4.13, "band_gap_eV": 0.0, "states_at_fermi_level_per_eV_per_atom": 0.28, "unenhanced_sommerfeld_coefficient_mJ_per_K2_per_mol_of_atoms": 0.67, "density_g_per_cm3": 4.13, "volume_Å3_per_atom": 17.0, "magnetic_order": "ferromagnetic", "kind_of_order_is_decided_in_this_method": true, "net_moment_μB_per_formula_unit": 5.11, "dimensions_of_bonding": 3, "is_polar": false, "nearest_neighbours_Å": {"Cu–S": 2.25, "Cr–S": 2.39}, "neighbours": {"Cu": "4 S at 2.25 Å [CuS₄ tetrahedron]", "Cr": "6 S at 2.39 Å [CrS₆ octahedron, angles 87 to 93°]", "S": "1 Cu at 2.25 Å and 3 Cr at 2.39 Å"}, "shortest_distances_of_other_pairs_Å": {"Cr–Cr": 3.48}, "lowest_mixture_of_other_formulas": [{"formula": "Cr2S3", "space_group": "R-3", "share_of_atoms": 0.714, "formation_energy_eV_per_atom": -1.044, "structure_is_from": "the Materials Project"}, {"formula": "CuS", "space_group": "R-3m", "share_of_atoms": 0.286, "formation_energy_eV_per_atom": -0.293, "structure_is_from": "our own calculations"}], "energy_above_that_mixture_meV_per_atom": -61}, "measured": ["Measured at an unlisted temperature: a = 9.810 Å (Riedel et al., Journal of Solid State Chemistry, 1981; COD 9012141). The relaxed volume is 0.8% larger. In the measured cell, the relaxed fractional coordinates put every atom within 0.02 Å of its measured place.", "The measured magnetic order is ferromagnetic, probably not collinear below about 80 K, at 1.5 K, by muon spin rotation and magnetisation, on a polycrystal (Sadrollahi et al., arXiv:2402.01562, 2024).", "The measured net moment is 5 μB per formula unit (quoted by Ito et al., arXiv:cond-mat/0507314, 2005).", "The measured Curie temperature of its Cr atoms is 377 K (quoted by Ito et al., arXiv:cond-mat/0507314, 2005).", "A real order can be non-collinear, or repeat over a longer distance than any of the few arrangements that are calculated.", "A measured moment includes the orbital part, which a calculation without spin–orbit coupling leaves out.", "Measured: band gap 0 eV (spinel, metallic, no gap).", "Measured: net moment 0.714 μB/atom.", "Measured: saturation moment per atom 0.71 μB (spinel, approximate value).", "Measured: saturation moment per atom 0.657 μB (spinel, 4.5 K).", "Measured: volume 16.88 Å³/atom (diffraction).", "Measured: volume 16.91 Å³/atom (diffraction)."], "notes_on_the_results": {"notes": ["Through its 4 S, Cu shares corners with 12 Cr. Through its 6 S, Cr shares edges with 6 Cr, and corners with 6 Cu.", "The CuS in the mixture lies 8 meV per atom below a measured form, which is in space group P6_3/mmc (COD 9009723).", "Learned potentials relaxed some other structures of this formula and put them higher, and DFT didn't calculate them. The nearest are in space groups C2/m and P2/m, and are estimated to lie about 100 and 110 meV per atom higher.", "The relaxed crystal is itself among the listed phases, one from the Materials Project, and the Materials Project or the COD lists a sample in its space group.", "It has no gap, as the valence and conduction bands overlap, by at least 0.63 eV."]}, "run_times": {"relaxation_and_ground_state": ["r²SCAN single point, 4 runs (14 atoms): from 7 s (6×6×6 k-mesh, light settings) to 17 s (7×7×7 k-mesh, spin-polarised) on 4 vCPUs (AMD EPYC), summing to 45 s.", "r²SCAN single point, 5 runs (spin-polarised): from 8 s (14 atoms, 6×6×6 k-mesh, light settings) to 27 s (28 atoms, 196 k-points) on 16 vCPUs (AMD EPYC), summing to 1.7 min.", "r²SCAN relaxation, 2 runs (spin-polarised): 9 s (14 atoms, 6×6×6 k-mesh, 5 steps) and 61 s (28 atoms, 108 k-points, 6 steps) on 16 vCPUs (AMD EPYC).", "r²SCAN single point with band energies, 3 runs (14 atoms, 7×7×7 k-mesh, spin-polarised): from 10 s (bands at 19 k-points) to 19 s (bands at 133 k-points) on 16 vCPUs (AMD EPYC), summing to 40 s.", "Together these used 59 vCPU-minutes."]}}